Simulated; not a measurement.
{"material": "amorphous SiO₂/largely crystalline HfO₂ with an oxide layer of 75% Th and 25% Sr", "family": "dipole layers between amorphous silica and largely crystalline hafnia", "design": {"dopant": "Sr", "codopant": "Th", "share": 75}, "added_cations_1e14_per_cm2": {"Sr": 1.81, "Th": 5.44}, "method": "Learned potentials made this structure. NEP89 quenched the two films, and PET-MAD relaxed them, and then, with every mass set to 25 u, melted the middle of the stack at 5000 K, held it at 3200 K for 4.5 ps, cooled it to 1400 K in 9 ps and then to 100 K, and relaxed it. r²SCAN at 500 eV (PAW, Γ point, dipole correction) then relaxed it for up to 12 steps, towards 0.12 eV/Å. Atoms tagged 0 stayed where the potentials put them, and those tagged 2 moved as one body. The undoped stacks' and crystalline oxides' values were calculated beforehand in the DFT code, with the same PAW files. A threshold shift is the vacuum step of a blank, which is the same stack with a layer of HfO₂, less this stack's.", "check_against_measurements": "This method missed its check: for six elements, differences between mean shifts were 0.32 V off, where 0.25 was allowed and predicting no change gives 0.44. That supports a large change's direction, and not its size. The other quantities are unchecked. Measured with Sr alone, in other stacks: the most negative of five caps of unknown dose (Kirsch et al., Applied Physics Letters, 2008), whose shifts were 0.25 to 0.6 V in size (Sivasubramani et al., VLSI Symposium 2007). No measured shift was compared for Th.", "limits": "There is no silicon channel, gate metal or fixed charge, and the layer was put at the interface by hand. The potentials have no explicit long-range electrostatics. PET-MAD's energies favour large dipoles more than r²SCAN's do, so it probably exaggerates differences between layers. The slab's free faces can set its gap. The melt's height is fixed by an assumed volume for each oxide, which the added thickness mostly repeats.", "note": "This is one small glass. Its step scatters from glass to glass by 0.6 to 1.2 V, depending on the layer, so only the mean of many is a prediction. A state's shares are as the DFT code divides it among the atoms, and another division would give other shares.", "zero_of_the_shifts": "The blank only adds HfO₂ to HfO₂, which should shift nothing, yet its vacuum step lies 0.26 ± 0.05 V from that of the stack with no layer, for an unknown cause. So the zero of these shifts is unsure by about that much, and those from the blank were mostly more negative than the measured ones.", "threshold_shift_of_all_cells_V": {"mean": -0.555, "standard_error": 0.072, "cells": 128, "mean_from_the_stack_with_no_layer": -0.291}, "r2SCAN": {"vacuum_step_hafnia_less_silica_eV": 0.336, "slab_gap_eV": 3.602, "highest_filled_state_shares": {"Si": 0.0, "O": 0.95, "Hf": 0.04, "Th": 0.0, "Sr": 0.0}, "lowest_empty_state_shares": {"Si": 0.37, "O": 0.62, "Hf": 0.0, "Th": 0.0, "Sr": 0.01}, "threshold_shift_V": -2.249, "largest_force_left_eV_per_angstrom": 0.053, "dopants": {"Sr": {"effective_coordination_number": 5.15, "oxygen_bond_angstrom": 2.521, "share_of_its_oxygens_on_Si": 0.82, "share_of_its_oxygens_on_Hf": 0.18}, "Th": {"effective_coordination_number": 6.0, "oxygen_bond_angstrom": 2.361, "share_of_its_oxygens_on_Si": 0.44, "share_of_its_oxygens_on_Hf": 0.66}}, "Si_O_Si_bridges": 39, "oxygens_on_one_Si": 17, "O_O_bonds": 0}, "structure_from_the_learned_potentials": {"cell_angstrom": [10.5, 10.5, 30.0], "elements": "Si Si O O O O Si Si O Si Si Si O O Si O O O O O Si Si Si O Si Si O O Si Si O Si O O O O O Si Si O O O O O O O O O O O Si O Si O O O Si O O O Si O O O O O O O O Si Si O O O O O O O O Hf Hf O Hf Hf O O Hf O O Hf Hf O O O Hf O O O O O O O Hf O O Hf Hf Hf Hf O O Hf Hf O O O Hf Hf O O O O O O Hf O O Hf Hf O O O O Hf O O Hf O O O Hf O Hf O O Th O O O O O O O Sr O Th O Th Sr Th O O Th O O Th", "tags": "0101000101110111110101010110000011101111000110111011010110100001100110101222221122222221122112121212111111122221122122211121221212122111112211111111111111111111111111", "positions_angstrom": [[0.085, 1.847, 6.464], [1.274, 8.39, 9.506], [5.733, 1.923, 9.126], [4.963, 2.922, 14.186], [9.48, 2.924, 5.832], [9.494, 8.159, 6.404], [8.336, 3.964, 6.459], [10.101, 3.207, 18.736], [6.788, 7.422, 6.174], [3.267, 4.63, 10.922], [6.754, 1.548, 10.372], [5.254, 1.81, 13.03], [6.843, 3.628, 5.885], [6.334, 6.75, 15.288], [2.925, 0.282, 13.319], [4.309, 5.714, 10.268], [3.593, 9.315, 13.295], [7.543, 8.888, 13.009], [8.656, 5.58, 6.355], [6.942, 0.006, 10.892], [0.212, 9.227, 6.755], [0.04, 4.924, 10.858], [4.4, 2.756, 8.731], [10.108, 4.778, 12.395], [8.275, 7.118, 6.836], [8.332, 7.071, 10.021], [1.459, 0.321, 12.627], [4.267, 8.167, 5.392], [3.259, 9.254, 6.143], [3.869, 7.798, 8.511], [1.657, 8.867, 6.031], [5.261, 3.991, 6.146], [10.29, 0.161, 14.624], [6.932, 6.451, 10.569], [0.422, 0.277, 20.156], [4.216, 2.88, 5.521], [3.83, 1.312, 12.44], [0.579, 3.711, 16.035], [5.353, 6.85, 10.806], [1.67, 5.154, 10.777], [1.594, 2.156, 5.915], [10.28, 0.24, 6.268], [2.362, 7.375, 8.939], [4.837, 8.067, 9.808], [9.546, 4.417, 19.701], [8.092, 7.309, 8.456], [8.271, 1.876, 9.845], [3.54, 3.304, 9.999], [7.734, 4.397, 13.649], [3.715, 9.208, 7.713], [9.256, 4.887, 13.814], [8.641, 8.517, 10.643], [5.203, 6.975, 6.071], [5.2, 7.079, 12.401], [8.313, 3.641, 8.04], [9.33, 0.097, 12.158], [8.078, 9.613, 11.686], [0.012, 2.103, 8.065], [9.707, 6.197, 10.218], [4.516, 6.73, 7.511], [3.172, 1.799, 6.192], [5.078, 5.465, 5.446], [3.427, 1.845, 7.803], [3.602, 4.644, 12.477], [10.139, 3.625, 10.014], [3.462, 0.288, 5.635], [4.916, 3.97, 7.758], [10.258, 4.146, 17.381], [6.223, 2.328, 11.744], [9.313, 2.744, 8.933], [0.101, 10.096, 13.11], [0.502, 9.185, 8.373], [1.083, 2.188, 16.295], [4.288, 4.286, 22.795], [1.812, 2.531, 24.553], [4.621, 6.036, 24.606], [9.87, 2.529, 24.607], [1.812, 6.033, 24.553], [4.45, 0.54, 19.922], [9.896, 6.351, 18.823], [3.178, 9.533, 23.08], [7.061, 9.534, 24.551], [5.766, 7.782, 24.181], [0.514, 4.278, 24.182], [4.288, 0.784, 22.796], [1.76, 7.784, 22.594], [0.513, 7.779, 24.181], [1.639, 8.698, 15.716], [7.826, 1.767, 16.023], [0.516, 0.779, 24.182], [8.429, 9.532, 23.079], [8.39, 6.183, 20.95], [2.873, 8.312, 18.585], [9.54, 0.78, 22.795], [6.942, 2.223, 17.546], [7.011, 7.779, 22.594], [7.262, 4.158, 18.425], [1.812, 9.531, 24.553], [2.525, 0.511, 17.933], [7.062, 6.034, 24.554], [0.038, 6.903, 17.038], [2.762, 9.486, 20.975], [7.559, 4.301, 20.466], [5.987, 5.817, 20.158], [5.768, 8.572, 19.027], [1.239, 0.102, 16.277], [2.244, 4.29, 20.247], [3.177, 6.035, 23.08], [5.763, 0.782, 24.182], [4.62, 9.532, 24.606], [7.058, 2.531, 24.551], [4.337, 9.895, 18.241], [1.972, 7.722, 20.33], [9.871, 6.03, 24.604], [1.761, 4.282, 22.596], [4.792, 8.827, 16.511], [8.427, 2.529, 23.081], [8.428, 6.03, 23.079], [4.618, 2.536, 24.608], [4.775, 6.301, 17.57], [7.012, 0.715, 18.998], [9.131, 1.986, 18.441], [9.538, 4.278, 22.796], [3.64, 6.511, 14.814], [3.178, 2.534, 23.079], [7.01, 0.781, 22.595], [3.392, 3.92, 18.623], [5.763, 4.283, 24.183], [5.24, 4.691, 18.616], [7.008, 4.284, 22.597], [3.034, 6.061, 20.972], [1.761, 0.784, 22.595], [9.539, 7.781, 22.792], [6.977, 7.611, 20.432], [8.058, 2.426, 21.024], [5.719, 3.127, 20.136], [6.189, 1.306, 20.667], [1.019, 2.817, 19.425], [4.289, 7.784, 22.793], [9.87, 9.53, 24.606], [2.263, 0.848, 20.286], [0.031, 7.96, 19.82], [6.347, 7.632, 17.196], [7.973, 9.373, 20.919], [1.391, 5.865, 19.118], [3.587, 2.506, 16.406], [8.007, 7.345, 18.541], [1.973, 4.54, 15.955], [9.48, 6.306, 14.46], [5.088, 1.079, 17.21], [2.845, 0.773, 14.891], [7.465, 8.896, 16.068], [1.233, 8.614, 11.0], [2.229, 7.287, 12.914], [3.02, 2.566, 21.019], [5.343, 5.225, 14.025], [10.168, 9.85, 17.186], [2.533, 6.845, 16.776], [8.368, 1.894, 13.887], [5.674, 8.895, 14.261], [0.11, 8.512, 13.324], [5.424, 3.658, 16.796], [9.573, 8.266, 15.426], [10.076, 3.758, 14.743], [6.054, 0.602, 13.734], [9.185, 10.193, 19.165]]}, "structure_after_r2SCAN": {"cell_angstrom": [10.5, 10.5, 30.0], "elements": "Si Si O O O O Si Si O Si Si Si O O Si O O O O O Si Si Si O Si Si O O Si Si O Si O O O O O Si Si O O O O O O O O O O O Si O Si O O O Si O O O Si O O O O O O O O Si Si O O O O O O O O Hf Hf O Hf Hf O O Hf O O Hf Hf O O O Hf O O O O O O O Hf O O Hf Hf Hf Hf O O Hf Hf O O O Hf Hf O O O O O O Hf O O Hf Hf O O O O Hf O O Hf O O O Hf O Hf O O Th O O O O O O O Sr O Th O Th Sr Th O O Th O O Th", "tags": "0101000101110111110101010110000011101111000110111011010110100001100110101222221122222221122112121212111111122221122122211121221212122111112211111111111111111111111111", "positions_angstrom": [[0.085, 1.847, 6.464], [1.291, 8.408, 9.506], [5.733, 1.923, 9.126], [4.901, 2.955, 14.067], [9.48, 2.924, 5.832], [9.494, 8.159, 6.404], [8.336, 3.964, 6.459], [9.857, 3.384, 18.545], [6.788, 7.422, 6.174], [3.265, 4.652, 10.915], [6.757, 1.539, 10.346], [5.193, 1.849, 12.928], [6.843, 3.628, 5.885], [6.295, 6.887, 15.241], [2.831, 0.375, 13.178], [4.344, 5.703, 10.264], [3.468, 9.394, 13.177], [7.562, 8.963, 13.004], [8.656, 5.58, 6.355], [6.895, -0.017, 10.821], [0.212, 9.227, 6.755], [0.051, 4.965, 10.786], [4.4, 2.756, 8.731], [10.045, 4.863, 12.293], [8.275, 7.118, 6.836], [8.343, 7.081, 10.015], [1.374, 0.451, 12.468], [4.267, 8.167, 5.392], [3.259, 9.254, 6.143], [3.869, 7.798, 8.511], [1.657, 8.867, 6.031], [5.261, 3.991, 6.146], [10.175, 0.29, 14.457], [6.951, 6.454, 10.569], [0.163, 0.49, 19.921], [4.216, 2.88, 5.521], [3.781, 1.368, 12.298], [0.388, 3.801, 15.87], [5.367, 6.854, 10.802], [1.675, 5.171, 10.707], [1.594, 2.156, 5.915], [10.28, 0.24, 6.268], [2.362, 7.375, 8.939], [4.856, 8.063, 9.788], [9.3, 4.596, 19.505], [8.092, 7.309, 8.456], [8.274, 1.86, 9.817], [3.545, 3.321, 9.989], [7.606, 4.519, 13.492], [3.715, 9.208, 7.713], [9.138, 4.975, 13.668], [8.641, 8.529, 10.627], [5.203, 6.975, 6.071], [5.195, 7.128, 12.38], [8.313, 3.641, 8.04], [9.273, 0.191, 11.997], [8.053, 9.64, 11.64], [0.012, 2.103, 8.065], [9.755, 6.248, 10.122], [4.516, 6.73, 7.511], [3.172, 1.799, 6.192], [5.078, 5.465, 5.446], [3.427, 1.845, 7.803], [3.547, 4.696, 12.474], [10.133, 3.65, 9.981], [3.462, 0.288, 5.635], [4.916, 3.97, 7.758], [10.038, 4.277, 17.172], [6.233, 2.346, 11.692], [9.313, 2.744, 8.933], [0.033, 10.205, 12.962], [0.502, 9.185, 8.373], [0.897, 2.284, 16.142], [4.008, 4.488, 22.612], [1.531, 2.732, 24.369], [4.34, 6.237, 24.423], [9.59, 2.73, 24.424], [1.531, 6.235, 24.37], [4.207, 0.728, 19.764], [9.649, 6.56, 18.683], [2.897, 9.734, 22.896], [6.78, 9.736, 24.368], [5.485, 7.983, 23.998], [0.234, 4.48, 23.999], [4.008, 0.985, 22.612], [1.48, 7.985, 22.411], [0.233, 7.981, 23.998], [1.487, 8.774, 15.572], [7.577, 2.028, 15.842], [0.236, 0.98, 23.999], [8.148, 9.733, 22.896], [8.147, 6.376, 20.766], [2.661, 8.48, 18.412], [9.26, 0.982, 22.611], [6.725, 2.445, 17.386], [6.73, 7.981, 22.411], [7.038, 4.403, 18.213], [1.531, 9.732, 24.369], [2.325, 0.668, 17.764], [6.782, 6.236, 24.371], [-0.248, 7.076, 16.887], [2.497, 9.688, 20.794], [7.321, 4.492, 20.273], [5.756, 6.013, 19.974], [5.518, 8.766, 18.914], [1.073, 0.178, 16.125], [1.99, 4.485, 20.065], [2.897, 6.237, 22.896], [5.483, 0.983, 23.999], [4.339, 9.733, 24.423], [6.778, 2.732, 24.368], [4.134, 10.084, 18.092], [1.726, 7.926, 20.155], [9.591, 6.231, 24.421], [1.48, 4.484, 22.413], [4.648, 9.045, 16.363], [8.147, 2.73, 22.897], [8.148, 6.232, 22.896], [4.337, 2.737, 24.424], [4.584, 6.539, 17.42], [6.774, 0.882, 18.803], [8.864, 2.174, 18.264], [9.258, 4.479, 22.612], [3.566, 6.622, 14.756], [2.897, 2.736, 22.896], [6.73, 0.983, 22.412], [3.149, 4.186, 18.433], [5.482, 4.485, 24.0], [5.01, 4.905, 18.428], [6.728, 4.485, 22.413], [2.776, 6.255, 20.79], [1.48, 0.986, 22.411], [9.258, 7.982, 22.609], [6.724, 7.816, 20.296], [7.793, 2.624, 20.838], [5.5, 3.291, 19.86], [5.957, 1.48, 20.47], [0.782, 3.012, 19.221], [4.009, 7.985, 22.61], [9.59, 9.731, 24.423], [1.997, 1.045, 20.101], [-0.207, 8.175, 19.66], [6.175, 7.852, 17.096], [7.713, 9.596, 20.743], [1.125, 6.072, 18.955], [3.359, 2.656, 16.244], [7.806, 7.645, 18.428], [1.767, 4.649, 15.765], [9.406, 6.389, 14.304], [4.872, 1.316, 17.08], [2.698, 0.885, 14.738], [7.285, 9.111, 15.955], [1.314, 8.702, 10.985], [2.1, 7.328, 12.914], [2.763, 2.77, 20.83], [5.286, 5.253, 14.092], [9.973, 9.965, 16.986], [2.35, 6.958, 16.664], [8.272, 1.954, 13.756], [5.545, 8.959, 14.147], [0.013, 8.628, 13.192], [5.178, 3.93, 16.547], [9.341, 8.378, 15.242], [9.909, 3.804, 14.568], [5.969, 0.626, 13.622], [8.928, 10.339, 18.94]]}, "run_times": ["melt and quench of 2 cells with the learned potential PET-MAD, 64 runs (166 atoms): 2,112 to 5,669 s each on 4 vCPUs (AMD EPYC, Intel Xeon).", "r²SCAN relaxation, 128 runs (166 atoms): 172 to 1,540 s each on 16 vCPUs (AMD EPYC, Intel Xeon).", "HSE06 single point, 4 runs (166 atoms): 456 to 964 s each on 16 vCPUs (AMD EPYC, Intel Xeon)."]}